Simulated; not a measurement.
{"formula": "Mo2Mn5SiB2", "space_group": "P4/mbm", "property": "Bader charges", "method": {"name": "r²SCAN, with Bader's analysis of the density", "program": "our DFT code", "known_error": "In our tests on over 100 crystals, our DFT code's and VASP's mean charges of an element differed by 0.01 e in the median, and by about 0.3 e at most, in perchlorates, where our DFT code's match a calculation with all the electrons."}, "notes": ["Sites are numbered by element in the order of the structure's list, and are given only where an element's atoms differ by 0.05 e or more.", "A Bader charge is not an oxidation state: in a salt it's usually smaller, and in an alloy it also counts how the atoms share the space.", "Our own script averages the atoms' charges, and gives any maximum of the density on a bond between two like atoms of a non-metal or metalloid to those atoms.", "Electrons between the atoms, as in an electride, count as an atom's unless the density has a maximum there.", "The remaining notes are on the crystal's structure and ground state.", "r²SCAN can give a metal moments that are too large, or that the real one lacks, and can choose the wrong order."], "caution": "The crystal's structure or ground state is in some doubt; see the notes after the results.", "values": {"mean_charges_e": {"Mo": 0.51, "Mn": 0.3, "Si": -0.5, "B": -1.0}, "charges_of_unlike_sites_e": {"Mn1": 0.22, "Mn2": 0.31}, "mean_basin_volumes_Å3": {"Mo": 14.3, "Mn": 10.3, "Si": 14.4, "B": 9.1}}, "structure": {"cell": {"a": 8.475, "c": 3.142}, "sites": [["Mo", "4g", 0.1716, 0.6716, 0], ["Mn", "2c", 0, 0.5, 0.5], ["Mn", "8j", 0.0641, 0.2154, 0.5], ["Si", "2a", 0, 0, 0], ["B", "4g", 0.3787, 0.8787, 0]], "relaxed_in": "r²SCAN", "starting_structure": "a calculated one from the Alexandria database"}, "ground_state": {"method": "r²SCAN", "program": "our DFT code", "energy_above_hull_meV_per_atom": 177, "magnetic_order": "antiferromagnetic", "kind_of_order_is_decided_in_this_method": false}, "notes_on_the_results": {"notes": ["The remaining notes are on the crystal's structure and ground state.", "The magnetic order is undecided, since the lowest states are too close to rank with confidence."]}, "run_times": {"this_property": ["Our DFT code, r²SCAN single point with Bader charges (20 atoms, 400 k-points, spin-polarised): 73 s on 16 vCPUs (AMD EPYC)."]}}